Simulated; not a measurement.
{"formula": "Sn3(AsO4)F3", "space_group": "R3", "property": "orbital make-up of the electronic states", "method": {"name": "r²SCAN, with Löwdin's projections of the states", "program": "our DFT code", "known_error": "In our tests on 61 crystals, our DFT code and VASP agreed within 0.05 eV on a centre and 1 point on a share nine times in ten, but another choice of orbitals often changes a share by 10 to 60% of itself, and typically moves a centre by 0.1 eV, or by 0.3 for an early metal's d and 0.7 for a metal's p."}, "notes": ["Our DFT code projects the states on free atoms' orbitals, made orthogonal by Löwdin's method, and our own script averages over energy, so counts and shares are approximate.", "A shell's centre is the mean energy of the middle 80% of its filled states, over all its element's atoms, and its marks are the means around their 10% and 90% points. Its count includes its share of the bonds, so a formally empty shell has one too.", "What a shell has below the lowest energy that is counted, as in the 2s bands of N, O and F, is left out, so its count can be short.", "Energies are from the valence-band top, and states are counted down to −12 eV, or −17 for Sn 5s and As 4s. A shell may have gaps between its marks, so its centre is a mean and needn't be a level. Weight in a distant band can pull a mark far out, and the centre too.", "The shares of the highest filled and the lowest empty state are means over any states that are degenerate with them. Those within 0.3 eV can differ, since a flatter band nearby can outweigh that state.", "The rest of the states lies in shells that aren't named, such as most elements' outer s, or in no orbital, as between the atoms.", "These states are calculated without spin–orbit coupling, which would split Sn 5p.", "The remaining notes are on the crystal's structure and ground state.", "The gap in r²SCAN is typically 20 to 30% too narrow, by our tests."], "structure": {"cell": {"a": 12.159, "c": 4.744}, "sites": [["Sn", "9b", 0.0938, 0.5454, 0], ["As", "3a", 0, 0, 0.8371], ["O", "3a", 0, 0, 0.4778], ["O", "9b", 0.0544, 0.1515, 0.9385], ["F", "9b", 0.1295, 0.3977, 0.0729]], "relaxed_in": "r²SCAN", "starting_structure": "a calculated one from the Alexandria database"}, "values": {"filled_shells": {"Sn 5s": {"electrons_per_atom": 1.7, "centre_eV": -3.14, "lower_mark_eV": -7.7, "upper_mark_eV": -0.1}, "Sn 5p": {"electrons_per_atom": 1.0, "centre_eV": -2.85, "lower_mark_eV": -5.8, "upper_mark_eV": -0.3}, "As 4s": {"electrons_per_atom": 0.5, "centre_eV": -9.19, "lower_mark_eV": -9.5, "upper_mark_eV": -6.6}, "As 4p": {"electrons_per_atom": 1.2, "centre_eV": -5.32, "lower_mark_eV": -7.0, "upper_mark_eV": -3.3}, "O 2p": {"electrons_per_atom": 5.0, "centre_eV": -3.16, "lower_mark_eV": -6.8, "upper_mark_eV": -1.3}, "F 2p": {"electrons_per_atom": 5.6, "centre_eV": -4.09, "lower_mark_eV": -6.3, "upper_mark_eV": -2.7}}, "shares_within_0.3_eV_of_the_valence_band_top_percent": {"Sn 5s": 46, "O 2p": 24, "Sn 5p": 17, "F 2p": 11, "As 4p": 1, "the rest": 2}, "shares_within_0.3_eV_of_the_conduction_band_bottom_percent": {"Sn 5p": 66, "O 2p": 7, "As 4s": 6, "F 2p": 4, "Sn 5s": 2, "As 4p": 1, "the rest": 14}, "shares_of_the_highest_filled_state_percent": {"Sn 5s": 49, "Sn 5p": 20, "O 2p": 19, "F 2p": 10, "the rest": 1}, "shares_of_the_lowest_empty_state_percent": {"Sn 5p": 66, "O 2p": 7, "As 4s": 6, "F 2p": 3, "Sn 5s": 2, "As 4p": 1, "the rest": 15}}, "ground_state": {"method": "r²SCAN", "program": "our DFT code", "energy_above_hull_meV_per_atom": 163, "magnetic_order": "none"}, "run_times": {"this_property": ["Our DFT code, r²SCAN single point with density of states (11 atoms, 6×6×6 k-mesh, 13×13×13 k-mesh for the density of states): 49 s on 16 vCPUs (AMD EPYC)."]}}